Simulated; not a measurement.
{"formula": "LaY2Cu4Ga2", "space_group": "C2/m", "property": "plasma frequency and Fermi velocity", "method": {"name": "r²SCAN", "program": "The DFT code and BoltzTraP2 26.3.1", "known_error": "In our tests on 28 metals, its plasma frequencies missed the measured ones by 13% in the median and were mostly too high, most of all in the magnets Fe and FeSn, at 1.7 and 2.6 times the measured."}, "notes": ["BoltzTraP2 interpolated the bands from 7281 irreducible k-points. The sums over the Fermi surface are at 300 K, without spin–orbit coupling. The plasma frequency is Drude's, unscreened. All electrons are taken to have one mean free path λ, which isn't calculated. Correlations that make electrons heavier are left out."], "structure": {"cell": {"a": 10.276, "b": 4.168, "c": 8.305, "beta": 99.87}, "sites": [["La", "2a", 0, 0, 0], ["Y", "4i", 0.3762, 0, 0.6183], ["Cu", "4i", 0.084, 0, 0.6319], ["Cu", "4i", 0.27, 0, 0.9205], ["Ga", "4i", 0.3149, 0, 0.2335]], "relaxed_in": "r²SCAN", "starting_structure": "a calculated one from the Open Quantum Materials Database"}, "values": {"plasma_frequency_eV": 3.62, "rms_fermi_velocity_1e5_m_per_s": 3.61, "resistivity_times_mean_free_path_1e-16_ohm_m2": 14.9, "lowest_plasma_frequency_eV": 2.88, "highest_plasma_frequency_eV": 4.44, "resistivity_times_mean_free_path_along_best_axis_1e-16_ohm_m2": 11.3, "resistivity_times_mean_free_path_along_worst_axis_1e-16_ohm_m2": 20.3}, "ground_state": {"method": "r²SCAN", "program": "dft", "energy_above_hull_meV_per_atom": 51, "magnetic_order": "none"}, "notes_on_the_results": {"notes": ["The plasma frequency is 4.44 eV along b, 3.36 at 14° from [101] and 2.88 at 2° from [10−1], with a root mean square of 3.62. On their own k-mesh, these sums have 0.75 states per eV and atom at the Fermi level.", "The resistivity times λ is 11.3 × 10⁻¹⁶ Ω m² along b, 15.9 at 23° from the normal to the ab plane and 20.3 at 12° from [10−1], with a harmonic mean of 14.9."]}, "run_times": {"this_property": ["r²SCAN single point with band energies, 16 runs (9 atoms, 288 k-points): from 12 s (bands at 128 k-points) to 35 s (bands at 1,214 k-points) on 16 vCPUs (AMD EPYC), summing to 7.0 min.", "BoltzTraP2, band interpolation and Boltzmann transport, 4 runs (9 atoms, 7 bands): from 3 s (128 irreducible k-points) to 31 s (2,664 irreducible k-points) on 4 vCPUs (Intel Xeon), summing to 44 s.", "BoltzTraP2, band interpolation and Boltzmann transport (9 atoms, 7 bands, 7,281 irreducible k-points): 2.4 min on 32 vCPUs (AMD EPYC).", "Together these used 3.2 vCPU-hours."]}}